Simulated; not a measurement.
{"formula": "AgPdF4", "space_group": "C2/c", "property": "effective masses", "method": {"name": "r²SCAN without spin–orbit coupling or phonons, as the bare bands' conductivity masses, averaged over each edge's carriers at 300 K", "program": "The DFT code and BoltzTraP2 26.3.1"}, "notes": ["A carrier's mass is the harmonic mean over directions.", "The distance to the next band is the least at one k-point, among the states within 0.1 eV of the edge.", "The masses are averaged over magnetic domains.", "The moments are held in their order, which a real crystal may have lost at 300 K. Another order, even of nearly the same energy, can halve or double a heavy mass.", "The remaining notes are on the crystal's structure and ground state.", "r²SCAN can choose the wrong magnetic order, or give one to a crystal that really has none."], "caution": "Some of these results are doubtful; see the notes after them.", "values": {"electron_mass_mₑ": 4.3, "electron_masses_by_direction_mₑ": {"at 17° from c": 3.1, "along b": 3.6, "at 17° from the normal to the bc plane": 12}, "electron_density_of_states_mass_mₑ": 6.1, "effective_density_of_conduction_states_at_300_K_per_cm3": 3.8e+20, "distance_to_the_next_conduction_band_of_its_spin_eV": 0.05, "hole_mass_mₑ": 8.5, "hole_masses_by_direction_mₑ": {"at 8° from the normal to the bc plane": 4.2, "at 8° from c": 13, "along b": 26}, "hole_density_of_states_mass_mₑ": 7.8, "effective_density_of_valence_states_at_300_K_per_cm3": 5.5e+20, "distance_to_the_next_valence_band_of_its_spin_eV": 0.0}, "structure": {"cell": {"a": 7.368, "b": 10.86, "c": 5.586, "beta": 130.52}, "sites": [["Ag", "4e", 0, 0.1653, 0.25], ["Pd", "4e", 0, 0.5799, 0.25], ["F", "8f", 0.178, 0.2972, 0.7212], ["F", "8f", 0.203, 0.4529, 0.2636]], "relaxed_in": "r²SCAN", "starting_structure": "a calculated one from the Alexandria database"}, "ground_state": {"method": "r²SCAN", "program": "dft", "energy_above_hull_meV_per_atom": 48, "magnetic_order": "antiferromagnetic"}, "notes_on_the_results": {"notes": ["The gap of these bands, 0.76 eV, is well under HSE06's, 2.01, so their edges may be other states than the real ones, or have other shapes.", "The magnetic cell is twice as large as the crystal's primitive cell. That folds the bands, so the next band can be the same one, brought from another wavevector.", "The remaining notes are on the crystal's structure and ground state.", "Another structure of this formula, one from Alexandria in space group P2_1/c, lies 36 meV per atom below the crystal.", "In its magnetic order, a distortion strains the crystal by up to 0.2%, which is averaged out in the structure that is given.", "Without a U, the gap in r²SCAN of a compound with moments on an open d shell can be several times too narrow."], "on_the_method": {"known_error": "We have no test on magnets or on bands as narrow as its electrons' and holes', whose masses depend strongly on the functional, and whose real carriers often hop as small polarons."}}, "run_times": {"this_property": ["r²SCAN single point with band energies, 6 runs (24 atoms, 128 k-points, spin-polarised): from 33 s (bands at 1 k-point) to 3.1 min (bands at 320 k-points) on 16 vCPUs (Intel Xeon), summing to 12 min.", "BoltzTraP2, band interpolation and Boltzmann transport (24 atoms, 20 bands, 427 irreducible k-points): 11 s on 4 vCPUs (Intel Xeon).", "Together these used 3.1 vCPU-hours."]}}